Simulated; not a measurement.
{"formula": "K2BaI4", "space_group": "C2/m", "property": "effective masses", "method": {"name": "r²SCAN+rVV10 without spin–orbit coupling or phonons, as the bare bands' conductivity masses, averaged over each edge's carriers at 300 K", "program": "The DFT code and BoltzTraP2 26.3.1", "known_error": "We have no test on bands as narrow as its holes', whose masses depend strongly on the functional, and whose real carriers often hop as small polarons, while in our tests the electrons' masses of 12 semiconductors were 8% off HSE06's."}, "notes": ["A carrier's mass is the harmonic mean over directions.", "The distance to the next band is the least at one k-point, among the states within 0.1 eV of the edge.", "Spin–orbit coupling on its heavy atoms can change the masses markedly.", "Coordinates of k are in the reciprocal axes of the conventional cell.", "The remaining notes are on the crystal's structure and ground state.", "The gap of a halide in r²SCAN+rVV10 is typically 25 to 35% too narrow, by our tests.", "With spin–orbit coupling a gap in r²SCAN+rVV10 is usually too narrow, so it needn't be nearer the real one than the gap without."], "caution": "Some of these results are doubtful; see the notes after them.", "structure": {"cell": {"a": 16.835, "b": 5.012, "c": 8.989, "beta": 115.5}, "sites": [["K", "4i", 0.2929, 0, 0.3101], ["Ba", "2a", 0, 0, 0], ["I", "4i", 0.1108, 0, 0.4139], ["I", "4i", 0.3533, 0, 0.9804]], "relaxed_in": "r²SCAN+rVV10", "starting_structure": "a calculated one from the Alexandria database"}, "values": {"electron_mass_mₑ": 0.79, "electron_masses_by_direction_mₑ": {"along b": 0.38, "at 3° from a": 0.96, "at 3° from the normal to the ab plane": 6.3}, "electron_density_of_states_mass_mₑ": 1.1, "effective_density_of_conduction_states_at_300_K_per_cm3": 3.1e+19, "conduction_bottom_at": "zone-boundary point k = (1, 0, 0)", "distance_to_the_next_conduction_band_eV": 0.88, "hole_mass_mₑ": 3.6, "hole_masses_by_direction_mₑ": {"at 3° from a": 1.5, "along b": 7.8, "at 3° from the normal to the ab plane": 25}, "hole_density_of_states_mass_mₑ": 8.1, "effective_density_of_valence_states_at_300_K_per_cm3": 5.8e+20, "valence_top_at": "near k = (0, 0.18, 0)", "distance_to_the_next_valence_band_eV": 0.01}, "ground_state": {"method": "r²SCAN+rVV10", "program": "dft", "energy_above_hull_meV_per_atom": 78, "magnetic_order": "none"}, "notes_on_the_results": {"notes": ["With spin–orbit coupling the valence top is at Γ, so the holes' masses may differ from these."]}, "run_times": {"this_property": ["r²SCAN+rVV10 single point with band energies, 5 runs (7 atoms, 36 k-points): from 7 s (bands at 296 k-points) to 17 s (bands at 320 k-points) on 16 vCPUs, summing to 58 s.", "r²SCAN+rVV10 single point with band energies (7 atoms, 36 k-points, bands at 1 k-point): 10 s on 4 vCPUs (Intel Xeon).", "BoltzTraP2, band interpolation and Boltzmann transport (7 atoms, 7 bands, 572 irreducible k-points): 6 s on 4 vCPUs (Intel Xeon).", "Together these used 17 vCPU-minutes."]}}